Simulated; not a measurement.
{"formula": "Si", "space_group": "Fd-3m", "property": "a dopant's or impurity's charge states, levels and formation energy", "of": {"defect": "Gd on Si's site"}, "series": ["Guests on Si's site in Si (Fd-3m)", "Gd on Si's site in different crystals"], "results": {"r²SCAN": {"method": {"name": "r²SCAN supercell at one k-point, searched from several starting structures in PBEsol, corrected for its size, and set against HSE06's band edges, with the energies of the states that are stable or nearly so from a larger supercell of 128 atoms at four k-points, with the 4f electrons of Gd held in the core, as many as Gd³⁺ has", "program": "VASP 6.6.1 for the supercells and the alignment of the band edges, and our DFT code for the host's permittivities, gap in HSE06 and competing phases, with our own scripts for the search, the relaxations and the size correction", "known_error": "As it's run here, 23 levels of single acceptors were 0.20 eV from measured ones on average, or 48% of their mean depth, and mostly too deep. It gave no value for 1 more, which may be the harder ones. The tests of the method as it's run here weren't blind: the calculation, and our rules for which values count, were refined after results on those cases had been seen, though nothing was fitted to them. With earlier builds and no larger supercell, a blind test missed our pass mark on 15 acceptors, whose depths were 0.20 eV from measured ones on average (75% of the mean depth), and mostly too large. Any level at which the 4f shell of Gd gains or loses an electron is missing, and so is any charge that needs one. Formation energies were checked only for 8 interstitial 3d metals in Si, and were 0.43 eV (16%) from measured ones on average, and mostly too low.", "formation_energies": "They are VASP's, all shifted by under 0.01 eV, which is our DFT code's difference from it on single points at a charge of 0, each with its own elements. That is because VASP's PAW files here are lighter."}, "values": {"host_band_gap_in_HSE06_eV": 1.14, "stable_charges": [1, 0, -1], "transition_levels": [{"charges": "+1/0", "above_valence_band_eV": 0.52, "below_conduction_band_eV": 0.62}, {"charges": "0/-1", "above_valence_band_eV": 0.72, "below_conduction_band_eV": 0.42}], "formation_energy_with_fermi_level_at_valence_band_top_eV": {"+1": 3.9, "0": 4.42, "-1": 5.14}, "formation_energy_with_fermi_level_in_mid_gap_eV": 4.42, "growth_for_these_energies": {"favours_the_defect": "most", "chemical_potentials_from_elements_at_0_K_eV": {"Gd": -1.98, "Si": 0.0}, "in_equilibrium_with": ["solid Gd₁₀Si₁₇ (structure by analogy)"]}, "unpaired_electrons_outside_4f_shells": {"+1": 0, "0": 1, "-1": 0}, "capture_of_a_carrier": {"check_of_the_relaxation_energy": {"method": "r²SCAN in VASP, on its own structures, corrected for each cell's size", "in_the_first_supercell_at_one_k_point_eV": 0.23, "in_128_atoms_with_four_k_points_eV": 0.16, "note": "If the defect's level is nearly degenerate, those four can hide a real Jahn–Teller distortion, and that cell's value may itself be too low."}, "doubt": "In r²SCAN a larger supercell with four k-points makes the relaxation energy 30% lower. If the defect's level is nearly degenerate, those four can hide a real Jahn–Teller distortion, and that cell's value may itself be too low. Neither cell's value is known to be right. This capture's own is the first cell's, so it and the distance, Huang–Rhys factor, barrier and emission that go with it can't be trusted. The zero-phonon line doesn't depend on it.", "charge_before": -1, "captures": "hole", "zero_phonon_line_eV": 0.72, "relaxation_energy_eV": 0.23, "mean_phonon_energy_meV": 25, "huang_rhys_factor": null, "classical_barrier_to_nonradiative_capture_eV": null, "emission_peak_if_radiative_eV": null, "emission_width_at_300_K_eV": null}}, "bader_charges": {"method": "Bader's partition of r²SCAN's density in our DFT code, on VASP's structures and spins, in units of e. They are usually much smaller than formal charges.", "doubt": "For this defect, or for many in silicon, our DFT code warned of the partition, or left some electrons in basins without a nucleus. So all these charges may be far off.", "by_the_cell's_charge": {"+1": {"guest": 1.43, "atom_that_it_replaces": 0.0, "nearest_neighbours": [{"element": "Si", "count": 8, "mean_charge": -0.25, "in_the_perfect_crystal": 0.0}]}, "0": {"guest": 1.46, "atom_that_it_replaces": 0.0, "nearest_neighbours": [{"element": "Si", "count": 6, "mean_charge": -0.23, "in_the_perfect_crystal": 0.0}]}, "−1": {"guest": 1.48, "atom_that_it_replaces": 0.0, "nearest_neighbours": [{"element": "Si", "count": 6, "mean_charge": -0.2, "in_the_perfect_crystal": 0.0}]}}}, "second_code": {"method": "Our DFT code repeated the stable states in r²SCAN as single points on VASP's structures and spins, with its own PAW files and its own energies of the elements. It then searched each for a lower electronic state, with the spin free and the atoms held. The structures, the band edges, any change in a larger supercell and any hydrogen-like estimate are taken from the first calculation, so those aren't checked.", "levels_above_valence_band": {"(+1/0)": {"VASP_eV": 0.52, "dft_eV": 0.52, "difference_as_percent_of_the_gap": -0.2}, "(0/−1)": {"VASP_eV": 0.72, "dft_eV": 0.72, "difference_as_percent_of_the_gap": -0.6}}, "formation_energy_from_the_elements_in_mid_gap": {"VASP_eV": 2.44, "dft_eV": 2.44, "difference_as_percent": 0.1}, "search_by_charge": {"+1": "It found no state more than 0.05 eV lower.", "0": "It found no state more than 0.05 eV lower.", "−1": "It found no state more than 0.05 eV lower."}}, "g0w0": {"method": "Our DFT code ran G₀W₀ from r²SCAN, without spin–orbit coupling, on the host's own cell, with a k-mesh of 5×5×5, and on the defect's closed shells, with the supercell's 54 sites and one k-point. A closed shell's quasiparticle gives the level with the atoms held, and our own code corrects that for the cell's size, taking its charge as a point. VASP's energy of the relaxation that follows is added where an electron leaves, and subtracted where one arrives. A level that takes several electrons at once is the mean of its steps. These levels weren't converged in the cell's size or checked against measurements, and a d or f level can depend strongly on the functional from which G₀W₀ starts.", "host's_gap_eV": 1.29, "levels": {"(+1/0)": {"r²SCAN's_level_as_percent_of_HSE06's_gap": 45, "G₀W₀'s_level_above_its_valence_band_eV": 0.56, "as_percent_of_its_gap": 43, "steps": [{"from_charge": 1, "to_charge": 0, "G₀W₀'s_level_with_the_atoms_held_eV": 1.0, "r²SCAN's_relaxation_energy_eV": 0.17, "change_in_a_larger_supercell_eV": -0.27}]}, "(0/−1)": {"r²SCAN's_level_as_percent_of_HSE06's_gap": 63, "G₀W₀'s_level_above_its_valence_band_eV": 0.75, "as_percent_of_its_gap": 58, "steps": [{"from_charge": -1, "to_charge": 0, "G₀W₀'s_level_with_the_atoms_held_eV": 0.74, "r²SCAN's_relaxation_energy_eV": 0.23, "change_in_a_larger_supercell_eV": -0.22}]}}}}, "HSE06": {"method": {"name": "HSE06 supercell at one k-point, with the atoms relaxed from where r²SCAN left them after a search in PBEsol, and corrected for its size, with r²SCAN's changes of energy in a larger supercell of 128 atoms at four k-points, with the 4f electrons of Gd held in the core, as many as Gd³⁺ has", "program": "Our DFT code, after the semilocal runs in VASP 6.6.1, with our own scripts for the search, the relaxations and the size correction", "known_error": "As it's run here, 22 levels of single acceptors were 0.12 eV from measured ones on average, or 29% of their mean depth. It gave no value for 2 more, which may be the harder ones. The tests of the method as it's run here weren't blind: the calculation, and our rules for which values count, were refined after results on those cases had been seen, though nothing was fitted to them. Any level at which the 4f shell of Gd gains or loses an electron is missing, and so is any charge that needs one."}, "values": {"host_band_gap_eV": 1.14, "stable_charges": [1, 0, -1], "transition_levels": [{"charges": "+1/0", "above_valence_band_eV": 0.45, "below_conduction_band_eV": 0.69}, {"charges": "0/-1", "above_valence_band_eV": 0.62, "below_conduction_band_eV": 0.52}], "capture_of_a_carrier": {"check_of_the_relaxation_energy": {"method": "r²SCAN in VASP, on its own structures, corrected for each cell's size", "in_the_first_supercell_at_one_k_point_eV": 0.23, "in_128_atoms_with_four_k_points_eV": 0.16, "note": "If the defect's level is nearly degenerate, those four can hide a real Jahn–Teller distortion, and that cell's value may itself be too low."}, "doubt": "In r²SCAN a larger supercell with four k-points makes the relaxation energy 30% lower. If the defect's level is nearly degenerate, those four can hide a real Jahn–Teller distortion, and that cell's value may itself be too low. Neither cell's value is known to be right. This capture's own is the first cell's, so it and the distance, Huang–Rhys factor, barrier and emission that go with it can't be trusted. The zero-phonon line doesn't depend on it.", "charge_before": -1, "captures": "hole", "zero_phonon_line_eV": 0.62, "relaxation_energy_eV": 0.21, "mean_phonon_energy_meV": 25, "huang_rhys_factor": null, "classical_barrier_to_nonradiative_capture_eV": null, "emission_peak_if_radiative_eV": null, "emission_width_at_300_K_eV": null}}}, "DD-RSH-CAM": {"method": {"name": "DD-RSH-CAM supercell at one k-point, with the atoms relaxed from where r²SCAN left them after a search in PBEsol, and corrected for its size, with r²SCAN's changes of energy in a larger supercell of 128 atoms at four k-points, with the 4f electrons of Gd held in the core, as many as Gd³⁺ has", "program": "Our DFT code, after the semilocal runs in VASP 6.6.1, with our own scripts for the search, the relaxations and the size correction", "known_error": "As it's run here, 20 levels of single acceptors were 0.53 eV from measured ones on average, or 122% of their mean depth, and mostly too deep. We count that as a miss. It gave no value for 4 more, which may be the harder ones. The tests of the method as it's run here weren't blind: the calculation, and our rules for which values count, were refined after results on those cases had been seen, though nothing was fitted to them. Any level at which the 4f shell of Gd gains or loses an electron is missing, and so is any charge that needs one."}, "values": {"host_band_gap_eV": 1.09, "stable_charges": [1, 0, -1], "transition_levels": [{"charges": "+1/0", "above_valence_band_eV": 0.43, "below_conduction_band_eV": 0.66}, {"charges": "0/-1", "above_valence_band_eV": 0.6, "below_conduction_band_eV": 0.49}], "capture_of_a_carrier": {"check_of_the_relaxation_energy": {"method": "r²SCAN in VASP, on its own structures, corrected for each cell's size", "in_the_first_supercell_at_one_k_point_eV": 0.23, "in_128_atoms_with_four_k_points_eV": 0.16, "note": "If the defect's level is nearly degenerate, those four can hide a real Jahn–Teller distortion, and that cell's value may itself be too low."}, "doubt": "In r²SCAN a larger supercell with four k-points makes the relaxation energy 30% lower. If the defect's level is nearly degenerate, those four can hide a real Jahn–Teller distortion, and that cell's value may itself be too low. Neither cell's value is known to be right. This capture's own is the first cell's, so it and the distance, Huang–Rhys factor, barrier and emission that go with it can't be trusted. The zero-phonon line doesn't depend on it.", "charge_before": -1, "captures": "hole", "zero_phonon_line_eV": 0.6, "relaxation_energy_eV": 0.2, "mean_phonon_energy_meV": 24, "huang_rhys_factor": null, "classical_barrier_to_nonradiative_capture_eV": null, "emission_peak_if_radiative_eV": null, "emission_width_at_300_K_eV": null}}}}, "formation_energy_from_the_elements_in_mid_gap": {"about": "The guest comes from its element at 0 K, and any atom that it replaces returns to its own, so no compound limits their chemical potentials. The Fermi level is in the middle of HSE06's gap, and each method has its own lowest charge there. The elements have r²SCAN's structures and magnetic orders in each method, but for weak moments and moves worth under 0.05 eV, and any change that r²SCAN found in a larger supercell is added in each. Unless it's noted otherwise, the r²SCAN and rev-vdW-DF2 values are VASP's, shifted by our DFT code's difference from it on single points in r²SCAN. The HSE06 value comes from the same code and supercells as its levels, with no dispersion forces. The rev-vdW-DF2 value comes from single points in VASP on r²SCAN's structures and spins, at each charge within 0.5 eV of the lowest in r²SCAN. HSE06's and rev-vdW-DF2's formation energies haven't been checked against measurements. The 4f electrons of Gd are held in the core, in the metal too, which may move all these values alike by some tenths of an eV.", "r²SCAN": {"program": "VASP, shifted towards our DFT code", "charge": 0, "energy_eV": 2.44}, "HSE06": {"program": "our DFT code", "charge": 0, "energy_eV": 2.57, "by_charge_with_fermi_level_at_valence_band_top_eV": {"+1": 2.12, "0": 2.57, "−1": 3.19}}, "rev-vdW-DF2": {"program": "VASP, shifted towards our DFT code", "charge": 0, "energy_eV": 2.32}, "agreement": {"on_the_sign": "they agree", "spread_eV": 0.25, "spread_as_percent_of_the_mean_size": 10}}, "explaining_quantities": {"about": "These are for the first supercell, and the charges that came out stable, except those whose energy is only an estimate. Each functional relaxes from the last one's structure, and stops once it's predicted to gain under 8 meV more (16 in r²SCAN, after its first step), so distances may be a few hundredths of an Å off its own minimum, or still the last one's. One k-point can split bonds that should be equal, by as much as 6% for a soft centre in a narrow gap, and so a splitting of that size doesn't show a real distortion. A guest's move off its site may be false too. Orbitals are Kohn–Sham ones at the supercell's one k-point, which misses the band edges, and count from that functional's own valence-band top with no correction for the cell's charge, so they aren't transition levels. The nearest atoms needn't all be bonded.", "host_band_edges_on_r²SCAN's_structure_with_the_mean_potentials_aligned": {"r²SCAN": {"valence_band_top_eV": 0.0, "conduction_band_bottom_eV": 0.79}, "HSE06": {"valence_band_top_eV": -0.26, "conduction_band_bottom_eV": 0.88}}, "host_static_permittivity_in_r²SCAN_principal_values": [11.7, 11.7, 11.7], "r²SCAN": {"moments_and_shares": "within VASP's atomic spheres", "nearest_atoms_of_the_replaced_atom_Å": {"Si": [2.35, 2.35, 2.36, 2.36]}, "by_charge": {"+1": {"nearest_atoms_Å": {"Si": [2.7, 2.71, 2.89, 2.89, 3.27, 3.28, 3.28, 3.28]}, "largest_move_of_a_host_atom_Å": 0.78, "the_cell's_moment_μB": 0, "highest_filled_orbital": {"eV": -0.24, "percent_on_the_guest": 32}, "lowest_empty_orbital": {"eV": 0.83, "percent_on_the_guest": 21}}, "0": {"nearest_atoms_Å": {"Si": [2.71, 2.8, 2.86, 2.86, 3.17, 3.17]}, "guest_off_its_site_Å": 1.03, "largest_move_of_a_host_atom_Å": 1.21, "the_cell's_moment_μB": 1, "moment_on_the_guest_μB": 0.08, "highest_filled_orbital": {"eV": 0.37, "percent_on_the_guest": 20}, "lowest_empty_orbital": {"eV": 0.77, "percent_on_the_guest": 20}}, "-1": {"nearest_atoms_Å": {"Si": [2.72, 2.83, 2.85, 2.87, 3.11, 3.12, 3.37]}, "guest_off_its_site_Å": 1.01, "largest_move_of_a_host_atom_Å": 1.44, "the_cell's_moment_μB": 0, "highest_filled_orbital": {"eV": 0.31, "percent_on_the_guest": 17}, "lowest_empty_orbital": {"eV": 1.2, "percent_on_the_guest": 13}}}}, "HSE06": {"moments_and_shares": "Hirshfeld's and Voronoi's, in our DFT code", "nearest_atoms_of_the_replaced_atom_Å": {"Si": [2.35, 2.35, 2.36, 2.36]}, "by_charge": {"+1": {"nearest_atoms_Å": {"Si": [2.71, 2.71, 2.87, 2.87, 3.28, 3.28, 3.28, 3.28]}, "largest_move_of_a_host_atom_Å": 0.78, "the_cell's_moment_μB": 0, "highest_filled_orbital": {"eV": -0.26, "percent_on_the_guest": 14}, "lowest_empty_orbital": {"eV": 1.19, "percent_on_the_guest": 6}}, "0": {"nearest_atoms_Å": {"Si": [2.71, 2.79, 2.87, 2.88, 3.16, 3.17]}, "guest_off_its_site_Å": 1.05, "largest_move_of_a_host_atom_Å": 1.21, "the_cell's_moment_μB": 1, "moment_on_the_guest_μB": 0.07, "highest_filled_orbital": {"eV": 0.44, "percent_on_the_guest": 6}, "lowest_empty_orbital": {"eV": 1.11, "percent_on_the_guest": 6}}, "-1": {"nearest_atoms_Å": {"Si": [2.73, 2.85, 2.85, 2.86, 3.1, 3.11, 3.35]}, "guest_off_its_site_Å": 1.03, "largest_move_of_a_host_atom_Å": 1.45, "the_cell's_moment_μB": 0, "highest_filled_orbital": {"eV": 0.36, "percent_on_the_guest": 5}, "lowest_empty_orbital": {"eV": 1.58, "percent_on_the_guest": 4}}}}, "DD-RSH-CAM": {"moments_and_shares": "Hirshfeld's and Voronoi's, in our DFT code", "nearest_atoms_of_the_replaced_atom_Å": {"Si": [2.35, 2.35, 2.36, 2.36]}, "by_charge": {"+1": {"nearest_atoms_Å": {"Si": [2.71, 2.72, 2.88, 2.88, 3.27, 3.27, 3.27, 3.28]}, "largest_move_of_a_host_atom_Å": 0.79, "the_cell's_moment_μB": 0, "highest_filled_orbital": {"eV": -0.26, "percent_on_the_guest": 14}, "lowest_empty_orbital": {"eV": 1.19, "percent_on_the_guest": 6}}, "0": {"nearest_atoms_Å": {"Si": [2.72, 2.8, 2.88, 2.89, 3.15, 3.16]}, "guest_off_its_site_Å": 1.07, "largest_move_of_a_host_atom_Å": 1.23, "the_cell's_moment_μB": 1, "moment_on_the_guest_μB": 0.07, "highest_filled_orbital": {"eV": 0.43, "percent_on_the_guest": 6}, "lowest_empty_orbital": {"eV": 1.1, "percent_on_the_guest": 6}}, "-1": {"nearest_atoms_Å": {"Si": [2.74, 2.85, 2.86, 2.87, 3.09, 3.1, 3.36]}, "guest_off_its_site_Å": 1.05, "largest_move_of_a_host_atom_Å": 1.46, "the_cell's_moment_μB": 0, "highest_filled_orbital": {"eV": 0.33, "percent_on_the_guest": 6}, "lowest_empty_orbital": {"eV": 1.52, "percent_on_the_guest": 3}}}}}, "structure": {"host": {"relaxed_in": "r²SCAN", "relaxed_by": "our DFT code", "origin_choice": 2, "cell": {"a": 5.444}, "sites": [["Si", "8a", 0.125, 0.125, 0.125]], "starting_structure": "a measured one from the Crystallography Open Database"}, "defect_in_r²SCAN": {"supercell_vectors_Å": [[8.167, -8.167, 0.0], [8.167, 0.0, 8.167], [0.0, -8.167, 8.167]], "the_16_nearest_atoms_from_the_guest_by_charge_Å": {"+1": [["Si", 1.87, -1.87, 0.55], ["Si", -1.87, 1.87, 0.56], ["Si", 1.23, 1.22, -2.31], ["Si", -1.22, -1.24, -2.31], ["Si", -0.01, 2.82, 1.66], ["Si", -2.82, 0.01, 1.66], ["Si", 0.02, -2.83, 1.66], ["Si", 2.83, -0.03, 1.66], ["Si", 1.32, 1.31, 2.92], ["Si", -1.32, -1.33, 2.92], ["Si", 2.69, 2.68, -1.14], ["Si", -2.68, -2.69, -1.14], ["Si", -2.81, 2.81, -1.26], ["Si", 2.83, -2.83, -1.26], ["Si", -4.09, -1.38, 0.23], ["Si", 1.38, 4.09, 0.23]], "0": [["Si", 1.9, -1.88, 0.44], ["Si", -1.84, 1.86, 0.99], ["Si", -1.02, -1.47, -2.22], ["Si", 1.48, 1.04, -2.22], ["Si", -2.57, -0.25, 1.83], ["Si", 0.27, 2.57, 1.83], ["Si", 0.29, -3.0, 1.74], ["Si", 3.02, -0.28, 1.74], ["Si", -1.07, -1.59, 3.07], ["Si", 1.61, 1.07, 3.07], ["Si", -2.43, 2.44, -1.16], ["Si", -2.44, -2.93, -1.01], ["Si", 2.94, 2.45, -1.01], ["Si", -3.83, -1.61, 0.37], ["Si", 1.63, 3.84, 0.37], ["Si", -2.42, -0.29, -3.68]], "-1": [["Si", 1.91, -1.88, 0.5], ["Si", -0.88, -1.64, -2.14], ["Si", 1.65, 0.91, -2.14], ["Si", -1.79, 1.8, 1.34], ["Si", -2.37, -0.43, 1.97], ["Si", 0.45, 2.37, 1.97], ["Si", -2.28, 2.29, -0.93], ["Si", 0.46, -3.14, 1.86], ["Si", 3.16, -0.45, 1.87], ["Si", -0.9, -1.78, 3.22], ["Si", 1.8, 0.91, 3.23], ["Si", -2.29, -3.08, -0.88], ["Si", 3.1, 2.3, -0.88], ["Si", -3.67, -1.76, 0.51], ["Si", 1.78, 3.68, 0.51], ["Si", -2.29, -0.43, -3.55]]}}}, "notes": {"on all the methods": ["Charges from +1 to −1 were calculated, in a supercell of 54 atoms whose images lie 11.5 Å apart. There, at one mean-value k-point, away from Γ, VASP relaxed 51 defect structures with PBEsol, and then, with r²SCAN, the best at each charge that the defect held. A relaxation stops, often at its first step in the second functional, once it is predicted to gain under 4 meV more in the first or 8 meV in the second (16 after its first step), and that gain is counted. One that runs out of steps may have up to 50 meV left. The size correction (after Kumagai and Oba) uses a static permittivity of 11.7. Of the structures in PBEsol, 36 began from random distortions, at charges of +1, 0 and −1. Where PBEsol left other forms near the best there, the lowest few were relaxed in r²SCAN too. Last, four in PBEsol began from the best structure of a nearby charge. That stage found no clearly lower state that is counted. Since the first supercell's size can decide between close structures, one more of them, at a charge of 0, was relaxed in r²SCAN in a larger one too. No clearly lower state came of that.", "The 4f electrons of Gd are held in the core, so any band edge, level or trapping that they would bring is left out.", "At a charge of +1 and 0 the larger supercell changed the energy by far more than is usual, so the two cells may have relaxed to different structures, and the energies and levels there are less sure.", "Only the nearest neighbours are listed, so longer bonds may be left out.", "Every value leaves out spin–orbit coupling, which in r²SCAN narrows the host's gap by 0.02 eV (2%).", "The host was relaxed with its symmetry kept. On a coarser k-mesh that both codes took, VASP's gap with the supercell's PAW files differs from our DFT code's in HSE06 by +0.010 eV (+0.9%), and in DD-RSH-CAM by +0.034 eV (+3.1%).", "DD-RSH-CAM's share of exact exchange comes from the electronic permittivity in r²SCAN, and wasn't made self-consistent. Fitted to the screening in the random-phase approximation on r²SCAN's bands, its inverse range is 1.23 Å⁻¹.", "The search can still miss a lower structure. In 91 settled defects of a random sample, twelve further random starting structures at each charge that they held lowered the least energy at some Fermi level by over 0.1 eV in 11, in r²SCAN's first supercell. The median of those falls was 0.4 eV (17% of the gap), and the largest 1.9 eV. Counting unstable charges too, 27 of 424 states fell by over 0.1 eV. This record's values include no such further random structures.", "To scale any error here, 0.1 eV is 8.8% of this crystal's gap in HSE06. The tests and other runs of ours that the methods' notes cite mostly used earlier builds of the programs."], "on r²SCAN": ["Aligned by the mean electrostatic potential, HSE06's valence-band top lies 0.26 eV below r²SCAN's, and its conduction-band bottom 0.09 eV above r²SCAN's, whose gap is 0.79 eV with the supercell's settings. Unless it is said below, a deep level stays put while those edges move, so its depth changes by that edge's shift.", "With r²SCAN, VASP also relaxed the states that are stable or nearly so in a larger supercell, of 128 atoms whose images lie 15.4 Å apart, and corrected them likewise. That changed their energies by +0.94 eV at +1, +0.67 eV at 0 and +0.45 eV at −1. In that cell they and the perfect crystal were last relaxed with four k-points in place of one, which by itself changed their energies by up to 0.40 eV. The results include those changes, while the structures and the relaxation that follows a capture are the first cell's. Any other charge takes the change of the nearest one that was repeated. Counting from the valence-band top, the first cell alone gave (+1/0) at 0.79 eV; (0/−1) at 0.94 eV. A still larger cell might move (+1/0), (0/−1) and the formation energy by up to as much again, either way.", "At a charge of −1, it has 6 Si at 2.72 to 3.12 Å, where Si had 4 Si at 2.36 Å, and lies 1.0 Å off the site, and one Si atom has moved 1.4 Å away from the defect's site. At a charge of 0, with one unpaired electron and 59% of the atoms' spin on three Si and one Gd, it has 6 Si at 2.71 to 3.17 Å, where Si had 4 Si at 2.36 Å, and lies 1.0 Å off the site, and one Si atom has moved 1.2 Å away from the defect's site. At a charge of +1, it has 8 Si at 2.70 to 3.28 Å, where Si had 4 Si at 2.36 Å, and lies 1.1 Å off the site, and 2 Si atoms have moved 0.8 Å away from the defect's site.", "At a charge of −1 the defect can capture a hole from the valence-band top, which frees 0.72 eV. The atoms then move, by 3.7 amu^½ Å in mass-weighted distance, and give 0.23 eV to phonons. By the forces that set off that motion, the phonons' mean energy is 25 meV. Any error in HSE06's gap passes into these energies. This isn't the light of a transition within Gd's own d or f shells, which wasn't calculated. In our tests of an earlier version of this method in GaN, emission peaks were 0.15 to 0.9 eV too low, or 4 to 26% of its gap. In r²SCAN a larger supercell with four k-points makes the relaxation energy 30% lower. If the defect's level is nearly degenerate, those four can hide a real Jahn–Teller distortion, and that cell's value may itself be too low. Neither cell's value is known to be right. This capture's own is the first cell's, so it and the distance, Huang–Rhys factor, barrier and emission that go with it can't be trusted. The zero-phonon line doesn't depend on it.", "The supercell's shape and volume were held, and the strain around this Gd reaches its images, so the formation energies may be too high or too low.", "The charge 0 is stable by only 0.10 eV, which is within this method's error, so it may not be stable at all.", "The chemical potentials rest on energies at 0 K in r²SCAN, by our DFT code, of the elements, the host and any competing phases, each relaxed within its symmetry and searched for lower magnetic states in small cells. Those phases were picked from lists of known and predicted crystals by earlier calculations and learned potentials' estimates, so one may have been missed. Unmeasured cells that seem to be only the host with a little of the guest weren't counted.", "The potentials depend on a compound of which our lists have no measured structure. If it isn't really so stable, the defect would usually cost less.", "In our DFT code's runs too the 4f electrons of Gd were held in the core, which can put a potential that is counted from the metal some tenths of an eV off."], "on HSE06": ["Our DFT code then relaxed the perfect cell and three of the defect's structures in HSE06, on the same lattice. The perfect cell's atoms hardly moved. The valence-band top is the perfect cell's highest level, moved by HSE06's step from its k-point to the true top, and the gap of 1.1 eV is HSE06's by our DFT code.", "At each structure's end our DFT code searched for a lower electronic state, with the net spin free. The atoms were held in that search, so it can miss a state that is lower only once they have moved. For the states that count it found none more than 0.03 eV lower.", "With r²SCAN, VASP also relaxed the states that are stable or nearly so in a larger supercell, of 128 atoms whose images lie 15.4 Å apart, and corrected them likewise. That changed their energies by +0.94 eV at +1, +0.67 eV at 0 and +0.45 eV at −1. In that cell they and the perfect crystal were last relaxed with four k-points in place of one, which by itself changed their energies by up to 0.40 eV. HSE06 wasn't run in that cell, and its energies at those charges are given the same changes. A still larger cell might move a level by up to as much again, either way. Any other charge takes the change of the nearest one that was repeated.", "As the Fermi level rises through the gap, the defect's charge goes from +1 to 0, then −1. (+1/0) lies 0.45 eV above the valence-band top and 0.69 eV below the conduction-band bottom. (0/−1) lies 0.62 eV above the valence-band top and 0.52 eV below the conduction-band bottom.", "Counting from the valence-band top, the study from r²SCAN's energies, in the same gap, has (+1/0) at 0.52 eV; (0/−1) at 0.72 eV.", "At a charge of −1, it has 6 Si at 2.73 to 3.11 Å, where Si had 4 Si at 2.36 Å, and lies 1.0 Å off the site, and one Si atom has moved 1.4 Å away from the defect's site. At a charge of 0, with one unpaired electron, it has 6 Si at 2.71 to 3.17 Å, where Si had 4 Si at 2.36 Å, and lies 1.0 Å off the site, and one Si atom has moved 1.2 Å away from the defect's site. At a charge of +1, it has 8 Si at 2.71 to 3.28 Å, where Si had 4 Si at 2.36 Å, and lies 1.1 Å off the site, and 2 Si atoms have moved 0.8 Å away from the defect's site.", "The defect's own relaxation in HSE06 gained 0.01 eV at +1, 0.01 eV at 0 and 0.01 eV at −1.", "At a charge of −1 the defect can capture a hole from the valence-band top, which frees 0.62 eV. The atoms then move, by 4.0 amu^½ Å in mass-weighted distance, and give 0.21 eV to phonons. By the forces that set off that motion, the phonons' mean energy is 25 meV. Any error in HSE06's gap passes into these energies. This isn't the light of a transition within Gd's own d or f shells, which wasn't calculated. This hybrid's light, as it's calculated here, wasn't checked against measurement. In r²SCAN a larger supercell with four k-points makes the relaxation energy 30% lower. If the defect's level is nearly degenerate, those four can hide a real Jahn–Teller distortion, and that cell's value may itself be too low. Neither cell's value is known to be right. This capture's own is the first cell's, so it and the distance, Huang–Rhys factor, barrier and emission that go with it can't be trusted. The zero-phonon line doesn't depend on it.", "The charge 0 is stable by only 0.08 eV, which is within this method's error, so it may not be stable at all."], "on DD-RSH-CAM": ["Our DFT code then relaxed the perfect cell and three of the defect's structures in DD-RSH-CAM, on the same lattice. The perfect cell's atoms hardly moved. The valence-band top is the perfect cell's highest level, moved by DD-RSH-CAM's step from its k-point to the true top, and the gap of 1.1 eV is DD-RSH-CAM's by our DFT code. DD-RSH-CAM's share of exact exchange falls from 100% at short range to 8% at long range, which is the inverse of the crystal's electronic permittivity, and is half way between at 0.4 Å.", "At each structure's end our DFT code searched for a lower electronic state, with the net spin free. The atoms were held in that search, so it can miss a state that is lower only once they have moved. For the states that count it found none more than 0.03 eV lower.", "With r²SCAN, VASP also relaxed the states that are stable or nearly so in a larger supercell, of 128 atoms whose images lie 15.4 Å apart, and corrected them likewise. That changed their energies by +0.94 eV at +1, +0.67 eV at 0 and +0.45 eV at −1. In that cell they and the perfect crystal were last relaxed with four k-points in place of one, which by itself changed their energies by up to 0.40 eV. DD-RSH-CAM wasn't run in that cell, and its energies at those charges are given the same changes. A still larger cell might move a level by up to as much again, either way. Any other charge takes the change of the nearest one that was repeated.", "As the Fermi level rises through the gap, the defect's charge goes from +1 to 0, then −1. (+1/0) lies 0.43 eV above the valence-band top and 0.66 eV below the conduction-band bottom. (0/−1) lies 0.60 eV above the valence-band top and 0.49 eV below the conduction-band bottom.", "Counting from the valence-band top, the study from r²SCAN's energies, in HSE06's gap of 1.1 eV, has (+1/0) at 0.52 eV; (0/−1) at 0.72 eV. That puts (+1/0) 0.62 eV and (0/−1) 0.42 eV below HSE06's conduction-band bottom.", "At a charge of −1, it has 6 Si at 2.74 to 3.10 Å, where Si had 4 Si at 2.36 Å, and lies 1.0 Å off the site, and one Si atom has moved 1.5 Å away from the defect's site. At a charge of 0, with one unpaired electron and 36% of the atoms' spin on two Si and one Gd, it has 6 Si at 2.72 to 3.16 Å, where Si had 4 Si at 2.36 Å, and lies 1.1 Å off the site, and one Si atom has moved 1.2 Å away from the defect's site. At a charge of +1, it has 8 Si at 2.71 to 3.28 Å, where Si had 4 Si at 2.36 Å, and lies 1.1 Å off the site, and 2 Si atoms have moved 0.8 Å away from the defect's site.", "The defect's own relaxation in DD-RSH-CAM gained 0.01 eV at +1, 0.02 eV at 0 and 0.01 eV at −1.", "At a charge of −1 the defect can capture a hole from the valence-band top, which frees 0.60 eV. The atoms then move, by 4.0 amu^½ Å in mass-weighted distance, and give 0.20 eV to phonons. By the forces that set off that motion, the phonons' mean energy is 24 meV. Any error in DD-RSH-CAM's gap passes into these energies. This isn't the light of a transition within Gd's own d or f shells, which wasn't calculated. This hybrid's light, as it's calculated here, wasn't checked against measurement. In r²SCAN a larger supercell with four k-points makes the relaxation energy 30% lower. If the defect's level is nearly degenerate, those four can hide a real Jahn–Teller distortion, and that cell's value may itself be too low. Neither cell's value is known to be right. This capture's own is the first cell's, so it and the distance, Huang–Rhys factor, barrier and emission that go with it can't be trusted. The zero-phonon line doesn't depend on it.", "The charge 0 is stable by only 0.08 eV, which is within this method's error, so it may not be stable at all."]}, "run_times": ["HSE06 single point, with a search for lower states, in our DFT code (54 atoms): 76 s on 8 vCPUs (AMD EPYC).", "HSE06 relaxation, with a search for lower states, in our DFT code, 4 runs (54 atoms): 36 to 206 s each on 8 vCPUs (AMD EPYC).", "HSE06 band edges of the host in our DFT code (2 atoms): 5 s on 16 vCPUs (AMD EPYC).", "DD-RSH-CAM single point, with a search for lower states, in our DFT code (54 atoms): 119 s on 8 vCPUs (AMD EPYC).", "DD-RSH-CAM relaxation, with a search for lower states, in our DFT code, 4 runs (54 atoms): 49 to 279 s each on 8 vCPUs (AMD EPYC).", "DD-RSH-CAM band edges of the host in our DFT code (2 atoms): 7 s on 16 vCPUs (AMD EPYC).", "HSE06 single point, with a search for lower states, in our DFT code (54 atoms): 13 s on one H200.", "DD-RSH-CAM single point, with a search for lower states, in our DFT code (54 atoms): 18 s on one H100.", "HSE06 single point of a reference in our DFT code, 2 runs (2 atoms): 9 to 19 s each on 8 vCPUs (AMD EPYC).", "r²SCAN single point, with a search for lower states, in our DFT code, 4 runs (54 atoms): 30 to 47 s each on 8 vCPUs (AMD EPYC).", "r²SCAN single point of a reference in our DFT code, 2 runs (2 atoms): 3 to 4 s each on 8 vCPUs (AMD EPYC).", "G₀W₀ of the host in our DFT code (2 atoms): 4 s on 32 vCPUs (AMD EPYC).", "G₀W₀ of a doped supercell in our DFT code, 2 runs (54 atoms): 30 to 66 s each on 16 vCPUs (AMD EPYC)."]}